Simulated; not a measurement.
{"formula": "Pb2CrUO6", "space_group": "C2/m", "property": "band gap", "method": {"name": "HSE06, without phonons or spin–orbit coupling", "program": "dft", "known_error": "We have no test on such magnets, and in our tests on four magnetic dioxides of actinides HSE06 missed the measured gap by 0.3 eV on average."}, "notes": ["Whether the gap is direct is judged in the zone of the magnetic cell, which is twice as large as the crystal's primitive cell and folds its bands.", "Spin–orbit coupling, which is left out, may narrow this gap.", "In our tests on 186 insulators with lead, it took 0.3 eV off the gap in the median, and up to 1.4.", "Excitations within a partly filled d shell can absorb light far below this gap.", "The remaining notes are on the crystal's structure and ground state.", "The ground state's moments on uranium are the spins alone, without the orbital moments that spin–orbit coupling brings. The real moments on uranium, and their order, may be quite different, or they may vanish.", "r²SCAN+U can choose the wrong magnetic order, or give one to a crystal that really has none."], "structure": {"cell": {"a": 9.882, "b": 5.793, "c": 5.889, "beta": 125.18}, "sites": [["Pb", "4i", 0.2546, 0, 0.7782], ["Cr", "2a", 0, 0, 0], ["U", "2d", 0, 0.5, 0.5], ["O", "4i", 0.2427, 0, 0.3045], ["O", "8j", 0.0416, 0.2419, 0.8031]], "relaxed_in": "r²SCAN+U (U = 1 eV on Cr and 1 eV on uranium)", "starting_structure": "a calculated one from the Alexandria database"}, "values": {"band_gap_eV": 2.86, "gap_type": "indirect", "least_direct_gap_eV": 2.91, "band_gap_with_spin_orbit_eV": null, "sizes_of_the_largest_moments_within_atomic_spheres_μB": {"Cr": 2.47, "U": 0.84}}, "ground_state": {"method": "r²SCAN+U", "program": "dft", "energy_above_hull_meV_per_atom": 32, "band_gap_eV": 1.99, "band_gap_with_spin_orbit_eV": 1.56, "magnetic_order": "antiferromagnetic"}, "notes_on_the_results": {"notes": ["HSE06 with spin–orbit coupling isn't set up here for magnets. The change that the coupling makes in r²SCAN+U would leave a gap of 2.43 eV, but what it does to this partly filled shell there needn't hold in HSE06."]}, "run_times": {"this_property": ["HSE06 single point with band energies, 2 runs (20 atoms, 24 k-points, bands at 5 k-points, spin-polarised): 3.3 to 4.0 min each on 16 vCPUs (AMD EPYC).", "PBEsol+U single point, 2 runs (20 atoms, 8 k-points, spin-polarised): 7 to 10 s each on 4 vCPUs (AMD EPYC).", "PBEsol+U search for the lowest filling of the orbitals (20 atoms, 8 k-points, spin-polarised, light settings): 28 s on 4 vCPUs (AMD EPYC).", "Together these used 2.0 vCPU-hours."]}}